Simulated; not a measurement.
{"formula": "Cu3NbS4", "space_group": "P-43m", "property": "point defect", "of": {"defect": "N on S's site"}, "method": {"name": "r²SCAN supercell at one k-point, searched from several starting structures in PBEsol, corrected for its size, and set against HSE06's band edges", "program": "VASP 6.6.1, with our DFT code for the band edges and the permittivity, and pydefect 0.10.1 for the correction", "known_error": "Twenty-four acceptors' levels were 0.26 eV from measured ones on average, and mostly too deep; formation energies were 0.5 eV off for Schottky and Frenkel pairs, nearly all in halides, and a like calculation of neutral oxygen vacancies was 0.8 eV off."}, "notes": ["Charges from +1 to −1 were calculated, in a supercell of 48 atoms whose images lie 9.5 Å apart. There, at one mean-value k-point, away from Γ, VASP relaxed seven defect structures with PBEsol, and then, with r²SCAN, the best at each charge that the defect held. A relaxation stops, often at its first step in the second functional, once it is predicted to gain under 4 meV more in the first or 8 meV in the second, and that gain is counted. One that runs out of steps may have up to 50 meV left. The size correction (after Kumagai and Oba) uses a static permittivity of 6.4.", "N₂ is taken as no richer than at 1000 K and 1 bar, and all else is at 0 K.", "The remaining notes are on the crystal's structure and ground state.", "r²SCAN puts Cu's and Ag's filled d levels too high, so such a compound's gap is typically 0.6 to 1.1 eV too narrow, and can close."], "caution": "Some of these results are doubtful; see the notes after them.", "structure": {"cell": {"a": 5.485}, "sites": [["Cu", "3c", 0, 0.5, 0.5], ["Nb", "1b", 0.5, 0.5, 0.5], ["S", "4e", 0.2568, 0.2568, 0.2568]], "relaxed_in": "r²SCAN", "starting_structure": "a measured one from the Crystallography Open Database"}, "values": {"host_band_gap_eV": 2.63, "stable_charges": [0, -1], "transition_levels": [{"charges": "0/-1", "above_valence_band_eV": 1.05, "below_conduction_band_eV": 1.57}], "formation_energy_with_fermi_level_at_valence_band_top_eV": {"0": 2.88, "-1": 3.94}, "formation_energy_with_fermi_level_in_mid_gap_eV": 2.62, "growth_for_these_energies": {"favours_the_defect": "most", "chemical_potentials_from_elements_at_0_K_eV": {"N": -1.03, "S": -0.85}, "in_equilibrium_with": ["elemental Cu", "N₂ gas at 1000 K and 1 bar", "solid Cu₂Nb₃S₆ from our own calculations"]}, "unpaired_electrons": {"0": 1, "-1": 0}}, "ground_state": {"method": "r²SCAN", "program": "our DFT code", "energy_above_hull_meV_per_atom": 0, "magnetic_order": "none"}, "notes_on_the_results": {"notes": ["Aligned by the mean electrostatic potential, HSE06's valence-band top lies 0.63 eV below r²SCAN's, and its conduction-band bottom 0.17 eV above r²SCAN's, whose gap is 1.83 eV with the supercell's settings. Unless it is said below, a deep level stays put while those edges move, so its depth changes by that edge's shift.", "At a charge of −1, it has 1 Nb at 1.90 Å and 3 Cu at 2.05 Å, where S had 1 Nb at 2.31 Å and 3 Cu at 2.35 Å, and lies 0.4 Å off the site. At a charge of 0, with one unpaired electron and 50% of the atoms' spin on three Cu, one N and one S, it has 1 Nb at 1.90 Å and 3 Cu at 2.01 to 2.03 Å, where S had 1 Nb at 2.31 Å and 3 Cu at 2.35 Å, and lies 0.4 Å off the site.", "The following capture's numbers are only for information, and aren't settled, since its level may in truth be shallow. At a charge of 0 the defect can capture an electron from the conduction-band bottom, which frees 1.57 eV. The atoms then move, by 1.4 amu^½ Å in mass-weighted distance, and give 0.05 eV to phonons, so the emission peaks at 1.53 eV. They relax too little within the cell for the phonons' energy to be told from noise, but by a classical estimate the band is 0.12 eV wide at half its height at 300 K. As it came, that energy is 37 meV, for a Huang–Rhys factor of 1.3, which is only for information. The two states' parabolas cross 11.9 eV up, which is the classical barrier to capture without light. Any error in HSE06's gap passes into these energies.", "These numbers aren't settled, and are only for information. With the Fermi level at the valence-band top, the formation energy came out at 3.67 eV at a charge of +1.", "The depth of the level (0/−1) is nearly all the valence-band top's move to HSE06's and the size correction, so it may in truth be shallow. Only the nearest neighbours are listed, so longer bonds may be left out. HSE06 often makes so wide a gap too narrow, by a few tenths of an eV or, in the widest, by over 2 eV, so levels may lie further from one edge or both than is given, and one just inside the true gap may be missed. The edges' error also passes into the formation energies of charged states, and of those with a shallow or localised carrier."]}, "run_times": {"this_property": ["Our DFT code, r²SCAN single point (8 atoms, 54 k-points): 7 s on 4 vCPUs (AMD EPYC).", "Our DFT code, HSE06 single point with band energies (8 atoms, 54 k-points, bands at 5 k-points): 41 s on 16 vCPUs (AMD EPYC).", "Our DFT code, r²SCAN single point with band energies (8 atoms, 108 k-points, bands at 4 k-points): 8 s on 4 vCPUs (AMD EPYC).", "Our DFT code, r²SCAN DFPT Γ-point phonons, permittivity and Born charges with their ground state (8 atoms, 5×5×5 k-mesh, further k-points of its own for the field's response): 19 s on 16 vCPUs (AMD EPYC).", "pydefect, finite-size charge corrections, 13 runs: 2 to 4 s each on 4 vCPUs, summing to 36 s.", "Its runs, timed or not, include those on the perfect crystal, and any on an element, but not those behind its hull of competing phases."]}}